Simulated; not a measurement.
{"formula": "RbNp2S4", "space_group": "P2/m", "property": "magnetic ground state among collinear orders", "method": {"name": "r²SCAN+rVV10", "program": "dft", "known_error": "On compounds of Ce, Yb and the actinides in our tests, it told rightly whether a magnet has a net moment or is an antiferromagnet in 29 of 41, and gave moments to 30 of 43 that have no magnetic order."}, "notes": ["The moments are spins alone, and a site's is that within a sphere whose radius is about 0.4 of its atom's shortest bond.", "A label such as Np1 counts that element's sites, in the structure's order.", "The values with spin–orbit coupling rest on a further run, with no atom moved and the spins started along c. All the others leave it out. A small change in an actinide's spin doesn't show that the coupling matters little.", "The polarisation is averaged over about 0.1 eV.", "A partly filled 5f shell has several states in r²SCAN, and a calculation can end in one that is up to 0.1 eV per atom above the lowest, with another gap and another ranking of the magnetic orders.", "The moments on neptunium are the spins alone, without the orbital moment, which opposes the spin and is usually as large or larger. The real moments on neptunium, and their order, may be quite different, or they may vanish.", "r²SCAN+rVV10 can give a metal moments that are too large, or that the real one lacks, and can choose the wrong order."], "caution": "Some of these results are doubtful; see the notes after them.", "values": {"magnetic_order": "ferromagnetic", "kind_of_order_is_decided_in_this_method": false, "net_moment_μB_per_formula_unit": 7.0, "magnetisation_T": 0.37, "site_moments_μB": {"Np1": 3.12, "Np2": 3.49, "S1": -0.07, "S2": -0.07}, "spin_polarisation_at_fermi_level_percent": 100, "whole_band_gap_of_the_insulating_spin_eV": 3.04, "with_spin_orbit": {"sizes_of_spin_moments_μB": {"Np": {"from": 2.97, "to": 3.33}}, "net_spin_moment_μB_per_formula_unit": 6.74}, "without_it_on_the_same_k_points": {"sizes_of_spin_moments_μB": {"Np": {"from": 3.13, "to": 3.48}}, "net_spin_moment_μB_per_formula_unit": 7.0}, "list_of_orders": [{"order": "parallel spins", "energy_meV_per_magnetic_atom": 0}, {"order": "spins opposed in none of the Np1–Np2 pairs at 4.06 Å, none of the Np1–Np1 pairs at 7.02 Å and all of the Np1–Np2 pairs at 8.11 Å", "energy_meV_per_magnetic_atom": 0.1}, {"order": "spins opposed in half of the Np1–Np2 pairs at 4.06 Å, none of the Np1–Np1 pairs at 7.02 Å and half of the Np1–Np2 pairs at 8.11 Å", "energy_meV_per_magnetic_atom": 38}, {"order": "spins opposed in all of the Np1–Np2 pairs at 4.06 Å, none of the Np1–Np1 pairs at 7.02 Å and none of the Np1–Np2 pairs at 8.11 Å", "energy_meV_per_magnetic_atom": 155}]}, "structure": {"cell": {"a": 7.02, "b": 4.086, "c": 8.112, "beta": 106.89}, "sites": [["Rb", "1a", 0, 0, 0], ["Np", "1f", 0, 0.5, 0.5], ["Np", "1g", 0.5, 0, 0.5], ["S", "2m", 0.2214, 0, 0.6831], ["S", "2n", 0.2636, 0.5, 0.313]], "relaxed_in": "r²SCAN+rVV10", "starting_structure": "a calculated one from the Alexandria database"}, "ground_state": {"method": "r²SCAN+rVV10", "program": "dft", "energy_above_hull_meV_per_atom": 37}, "notes_on_the_results": {"notes": ["By their coarse meshes of k-points, the list's energies can be several meV off.", "The magnetic order is undecided, since the lowest states are too close to rank with confidence. One of them has opposed spins and no net moment, and the values are for another.", "This is the lowest state found from ten collinear starts. The list's distances and energies, per Np, are from rougher runs with fewer k-points, on the structure relaxed from parallel spins. With the full k-points, and relaxed only where that promised a gain, the best other state lies within 0.1 meV per Np of it. The list leaves out further states, from +69 up.", "It is a half-metal, with its gap in the minority spin. r²SCAN puts the filled 5f levels of neptunium too high and the empty ones too low, which can close a gap, and then makes its magnetic order and spin polarisation unreliable."]}}